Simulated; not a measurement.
{"material": "amorphous SiO₂/largely crystalline HfO₂ with an oxide layer of 75% U and 25% Te", "family": "dipole layers between amorphous silica and largely crystalline hafnia", "design": {"dopant": "Te", "codopant": "U", "share": 75}, "added_cations_1e14_per_cm2": {"Te": 1.81, "U": 5.44}, "method": "Learned potentials made this structure. NEP89 quenched the two films, and PET-MAD relaxed them, and then, with every mass set to 25 u, melted the middle of the stack at 5000 K, held it at 3200 K for 4.5 ps, cooled it to 1400 K in 9 ps and then to 100 K, and relaxed it. r²SCAN at 500 eV (PAW, Γ point, dipole correction) then relaxed it for up to 12 steps, towards 0.12 eV/Å. Atoms tagged 0 stayed where the potentials put them, and those tagged 2 moved as one body. The undoped stacks' and crystalline oxides' values were calculated beforehand in the DFT code, with the same PAW files. A threshold shift is the vacuum step of a blank, which is the same stack with a layer of HfO₂, less this stack's.", "check_against_measurements": "This method missed its check: for six elements, differences between mean shifts were 0.32 V off, where 0.25 was allowed and predicting no change gives 0.44. That supports a large change's direction, and not its size. The other quantities are unchecked. No measured shift was compared for Te. No measured shift was compared for U.", "limits": "There is no silicon channel, gate metal or fixed charge, and the layer was put at the interface by hand. The potentials have no explicit long-range electrostatics. PET-MAD's energies favour large dipoles more than r²SCAN's do, so it probably exaggerates differences between layers. The slab's free faces can set its gap. The melt's height is fixed by an assumed volume for each oxide, which the added thickness mostly repeats.", "note": "This is one small glass. Its step scatters from glass to glass by 0.6 to 1.2 V, depending on the layer, so only the mean of many is a prediction. A state's shares are as the DFT code divides it among the atoms, and another division would give other shares.", "zero_of_the_shifts": "The blank only adds HfO₂ to HfO₂, which should shift nothing, yet its vacuum step lies 0.26 ± 0.05 V from that of the stack with no layer, for an unknown cause. So the zero of these shifts is unsure by about that much, and those from the blank were mostly more negative than the measured ones.", "threshold_shift_of_all_cells_V": {"mean": -0.305, "standard_error": 0.071, "cells": 121, "mean_from_the_stack_with_no_layer": -0.029}, "r2SCAN": {"vacuum_step_hafnia_less_silica_eV": -1.843, "slab_gap_eV": 2.001, "highest_filled_state_shares": {"O": 0.9, "Si": 0.0, "Hf": 0.04, "U": 0.06, "Te": 0.0}, "lowest_empty_state_shares": {"O": 0.08, "Si": 0.0, "Hf": 0.0, "U": 0.91, "Te": 0.0}, "threshold_shift_V": 0.959, "largest_force_left_eV_per_angstrom": 0.097, "dopants": {"Te": {"effective_coordination_number": 3.29, "oxygen_bond_angstrom": 1.922, "share_of_its_oxygens_on_Si": 0.0, "share_of_its_oxygens_on_Hf": 0.71}, "U": {"effective_coordination_number": 4.37, "oxygen_bond_angstrom": 2.009, "share_of_its_oxygens_on_Si": 0.19, "share_of_its_oxygens_on_Hf": 0.42}}, "Si_O_Si_bridges": 44, "oxygens_on_one_Si": 8, "O_O_bonds": 0}, "structure_from_the_learned_potentials": {"cell_angstrom": [10.5, 10.5, 30.0], "elements": "O Si O O O O Si O O O Si O O Si O O Si Si Si O O Si O O O Si Si O Si O O O Si O O Si Si O O Si O Si O Si O O O O Si Si O O Si O O Si O O Si O O O O O O O Si O O O Si O O O Hf O O O O O Hf O O Hf O O Hf O O O Hf O O O Hf O O O Hf O Hf O O O O O O O O O O O Hf O O Hf Hf Hf O O Hf O O Hf Hf Hf Hf Hf Hf Hf O O O Hf Hf Hf O O O O O O Hf O O O O O O U O U O O O O U Te Te O O O O O U O O U O O O U O O", "tags": "010010001011001101110100101100110100100110001000000100100001011101101111112212221112112212212112212111222112122222112122222121222111111121111212111111111111111111111111111111", "positions_angstrom": [[7.891, 5.193, 6.154], [9.351, 1.806, 10.164], [6.822, 0.282, 7.884], [1.609, 0.13, 7.835], [1.767, 1.495, 10.144], [0.536, 1.276, 5.713], [8.693, 3.921, 6.819], [8.406, 7.182, 7.856], [1.0, 8.87, 11.197], [0.491, 7.145, 7.748], [8.895, 4.691, 9.918], [7.817, 1.719, 9.695], [2.058, 3.404, 5.204], [9.74, 7.282, 8.794], [9.739, 6.106, 9.937], [6.962, 8.738, 9.697], [4.563, 2.6, 8.093], [2.403, 7.957, 10.882], [4.502, 3.09, 11.17], [7.39, 5.034, 10.362], [5.439, 8.671, 7.588], [9.932, 9.334, 10.904], [3.94, 5.146, 5.066], [1.858, 6.798, 5.475], [2.356, 6.438, 10.123], [4.308, 0.776, 5.764], [5.986, 5.743, 10.747], [3.114, 7.981, 12.323], [6.03, 9.64, 8.738], [7.02, 7.79, 5.681], [5.007, 9.607, 14.55], [3.612, 0.145, 11.851], [7.302, 1.797, 8.15], [9.763, 8.781, 9.389], [4.41, 7.724, 5.32], [0.564, 7.515, 6.152], [7.072, 8.524, 11.303], [9.622, 7.086, 5.524], [4.414, 2.258, 5.016], [5.163, 0.309, 11.3], [9.977, 8.966, 17.426], [1.221, 1.483, 8.637], [6.127, 2.892, 8.191], [3.434, 6.524, 5.802], [6.792, 6.468, 17.924], [3.928, 3.719, 7.138], [5.436, 10.142, 5.407], [4.317, 1.161, 7.356], [8.194, 6.815, 6.275], [3.628, 3.622, 5.55], [8.135, 2.38, 6.866], [5.558, 1.467, 18.978], [0.884, 2.815, 6.134], [3.536, 6.479, 7.412], [10.108, 1.552, 8.766], [1.424, 10.497, 6.213], [8.848, 4.271, 8.379], [2.868, 0.084, 5.476], [5.616, 8.594, 5.971], [9.523, 3.368, 10.7], [0.703, 9.109, 5.894], [6.432, 7.057, 11.638], [5.156, 4.55, 11.477], [5.084, 0.007, 9.716], [10.112, 3.799, 6.045], [4.04, 2.884, 9.605], [3.588, 6.847, 9.027], [1.507, 2.741, 7.65], [5.032, 6.247, 9.522], [8.658, 8.672, 11.71], [5.881, 2.338, 17.575], [3.375, 8.423, 9.577], [3.432, 5.737, 17.121], [6.521, 6.126, 21.287], [10.086, 0.569, 23.455], [8.338, 9.953, 23.168], [10.103, 8.584, 20.746], [6.586, 9.631, 24.98], [8.337, 7.229, 22.976], [8.334, 1.98, 22.968], [8.129, 7.904, 17.088], [10.289, 10.153, 13.666], [5.191, 1.504, 16.369], [4.835, 8.484, 24.557], [8.448, 5.887, 19.609], [8.368, 0.701, 19.261], [1.335, 8.485, 24.561], [1.334, 4.707, 23.171], [4.548, 3.987, 20.333], [4.835, 9.954, 23.165], [8.335, 3.231, 24.555], [9.953, 3.265, 21.234], [8.336, 4.704, 23.168], [8.157, 8.627, 19.104], [8.327, 7.427, 20.882], [3.087, 1.938, 24.924], [3.09, 7.19, 24.933], [6.445, 7.489, 15.81], [6.586, 5.818, 23.459], [3.087, 1.298, 21.114], [10.042, 9.93, 19.228], [1.24, 6.27, 19.321], [4.833, 4.706, 23.169], [6.582, 7.19, 24.928], [6.584, 1.939, 24.922], [3.055, 6.088, 21.218], [6.187, 9.731, 11.97], [4.832, 7.231, 22.973], [10.151, 6.149, 21.414], [4.833, 1.98, 22.968], [10.082, 1.937, 24.927], [1.335, 9.955, 23.168], [3.085, 0.569, 23.453], [1.332, 7.233, 22.978], [9.345, 6.381, 16.51], [8.355, 2.114, 20.805], [8.337, 8.483, 24.559], [10.161, 4.782, 19.901], [3.084, 9.631, 24.981], [1.332, 1.982, 22.971], [4.834, 3.231, 24.554], [10.087, 9.63, 24.984], [10.083, 7.188, 24.936], [1.45, 7.611, 20.883], [10.085, 5.821, 23.462], [1.155, 1.96, 20.815], [1.334, 3.233, 24.556], [6.587, 0.568, 23.453], [3.084, 5.821, 23.461], [9.392, 2.387, 17.565], [1.627, 9.221, 19.208], [0.671, 2.278, 12.981], [5.762, 3.923, 17.881], [6.538, 4.96, 19.552], [4.754, 7.651, 20.879], [4.972, 2.152, 20.868], [6.584, 4.379, 24.982], [6.603, 8.642, 21.051], [3.679, 8.603, 16.913], [1.651, 10.267, 16.7], [4.775, 6.334, 19.257], [10.085, 4.378, 24.984], [6.592, 10.016, 19.529], [3.083, 4.379, 24.984], [4.751, 9.167, 19.336], [0.24, 4.222, 17.918], [6.716, 9.768, 17.317], [0.347, 1.424, 18.911], [1.482, 8.131, 14.793], [3.0, 4.922, 19.283], [9.804, 0.488, 11.072], [3.304, 8.758, 14.404], [2.31, 0.102, 14.138], [4.087, 6.889, 14.873], [1.577, 3.865, 20.398], [8.571, 3.434, 19.125], [5.031, 6.601, 16.697], [0.104, 5.043, 16.184], [3.066, 9.948, 18.102], [9.484, 0.87, 16.236], [9.472, 3.611, 15.845], [10.103, 0.687, 21.307], [3.087, 8.611, 21.319], [8.373, 9.11, 15.399], [0.085, 9.81, 15.439], [6.566, 0.779, 21.269], [6.771, 3.344, 20.911], [6.886, 0.248, 15.612], [7.432, 2.059, 17.108], [7.172, 1.139, 14.106], [2.978, 3.415, 18.232], [1.927, 1.197, 12.293], [3.23, 2.861, 12.128], [5.551, 1.866, 11.523]]}, "structure_after_r2SCAN": {"cell_angstrom": [10.5, 10.5, 30.0], "elements": "O Si O O O O Si O O O Si O O Si O O Si Si Si O O Si O O O Si Si O Si O O O Si O O Si Si O O Si O Si O Si O O O O Si Si O O Si O O Si O O Si O O O O O O O Si O O O Si O O O Hf O O O O O Hf O O Hf O O Hf O O O Hf O O O Hf O O O Hf O Hf O O O O O O O O O O O Hf O O Hf Hf Hf O O Hf O O Hf Hf Hf Hf Hf Hf Hf O O O Hf Hf Hf O O O O O O Hf O O O O O O U O U O O O O U Te Te O O O O O U O O U O O O U O O", "tags": "010010001011001101110100101100110100100110001000000100100001011101101111112212221112112212212112212111222112122222112122222121222111111121111212111111111111111111111111111111", "positions_angstrom": [[7.891, 5.193, 6.154], [9.345, 1.809, 10.17], [6.822, 0.282, 7.884], [1.609, 0.13, 7.835], [1.783, 1.446, 10.146], [0.536, 1.276, 5.713], [8.693, 3.921, 6.819], [8.406, 7.182, 7.856], [1.013, 8.853, 11.175], [0.491, 7.145, 7.748], [8.883, 4.689, 9.916], [7.816, 1.719, 9.697], [2.058, 3.404, 5.204], [9.74, 7.282, 8.794], [9.717, 6.11, 9.945], [6.961, 8.722, 9.685], [4.563, 2.6, 8.093], [2.377, 7.908, 10.822], [4.487, 3.049, 11.176], [7.368, 4.998, 10.359], [5.439, 8.671, 7.588], [9.928, 9.318, 10.915], [3.94, 5.146, 5.066], [1.858, 6.798, 5.475], [2.316, 6.4, 10.066], [4.308, 0.776, 5.764], [5.964, 5.702, 10.75], [3.109, 7.86, 12.254], [6.03, 9.64, 8.738], [7.02, 7.79, 5.681], [5.016, 9.472, 14.467], [3.643, 0.054, 11.878], [7.302, 1.797, 8.15], [9.763, 8.782, 9.394], [4.41, 7.724, 5.32], [0.564, 7.515, 6.152], [7.069, 8.485, 11.284], [9.622, 7.086, 5.524], [4.414, 2.258, 5.016], [5.172, 0.274, 11.299], [9.992, 8.706, 17.243], [1.221, 1.483, 8.637], [6.127, 2.892, 8.191], [3.434, 6.524, 5.802], [6.803, 6.218, 17.712], [3.928, 3.719, 7.138], [5.436, 10.142, 5.407], [4.317, 1.161, 7.356], [8.194, 6.815, 6.275], [3.628, 3.622, 5.55], [8.135, 2.38, 6.866], [5.583, 1.247, 18.787], [0.884, 2.815, 6.134], [3.536, 6.479, 7.412], [10.114, 1.564, 8.78], [1.424, 10.497, 6.213], [8.848, 4.271, 8.379], [2.868, 0.084, 5.476], [5.616, 8.594, 5.971], [9.52, 3.37, 10.707], [0.703, 9.109, 5.894], [6.417, 7.026, 11.626], [5.13, 4.511, 11.494], [5.072, -0.013, 9.717], [10.112, 3.799, 6.045], [4.035, 2.863, 9.61], [3.579, 6.813, 9.013], [1.507, 2.741, 7.65], [5.008, 6.198, 9.527], [8.652, 8.629, 11.695], [5.905, 2.127, 17.393], [3.377, 8.39, 9.562], [3.461, 5.43, 16.895], [6.536, 5.9, 21.086], [10.115, 0.341, 23.262], [8.368, 9.725, 22.975], [10.131, 8.347, 20.559], [6.616, 9.403, 24.787], [8.366, 7.001, 22.783], [8.363, 1.752, 22.775], [8.162, 7.665, 16.912], [10.285, 9.965, 13.492], [5.238, 1.302, 16.17], [4.864, 8.255, 24.364], [8.473, 5.655, 19.417], [8.406, 0.462, 19.069], [1.364, 8.257, 24.368], [1.364, 4.478, 22.977], [4.594, 3.786, 20.154], [4.864, 9.726, 22.972], [8.364, 3.002, 24.361], [9.998, 3.035, 21.054], [8.365, 4.476, 22.975], [8.185, 8.384, 18.924], [8.356, 7.194, 20.691], [3.116, 1.71, 24.731], [3.119, 6.961, 24.74], [6.433, 7.342, 15.66], [6.615, 5.59, 23.266], [3.121, 1.084, 20.918], [10.073, 9.682, 19.045], [1.299, 6.032, 19.121], [4.862, 4.478, 22.976], [6.611, 6.962, 24.735], [6.614, 1.71, 24.729], [3.088, 5.874, 21.035], [6.204, 9.7, 11.956], [4.861, 7.002, 22.78], [10.187, 5.912, 21.212], [4.862, 1.752, 22.775], [10.111, 1.709, 24.734], [1.364, 9.727, 22.974], [3.114, 0.341, 23.26], [1.361, 7.004, 22.785], [9.337, 6.112, 16.326], [8.399, 1.874, 20.619], [8.366, 8.254, 24.366], [10.194, 4.548, 19.707], [3.113, 9.403, 24.788], [1.361, 1.754, 22.778], [4.863, 3.002, 24.361], [10.116, 9.401, 24.791], [10.112, 6.959, 24.743], [1.488, 7.371, 20.7], [10.114, 5.592, 23.269], [1.188, 1.731, 20.618], [1.363, 3.005, 24.363], [6.616, 0.339, 23.26], [3.113, 5.593, 23.268], [9.43, 2.156, 17.377], [1.661, 8.965, 19.028], [0.716, 2.16, 13.034], [5.782, 3.712, 17.693], [6.562, 4.727, 19.38], [4.767, 7.426, 20.696], [5.002, 1.938, 20.676], [6.614, 4.151, 24.789], [6.628, 8.412, 20.86], [3.689, 8.34, 16.77], [1.666, 10.036, 16.569], [4.768, 6.128, 19.032], [10.114, 4.15, 24.791], [6.623, 9.786, 19.344], [3.112, 4.151, 24.791], [4.769, 8.956, 19.154], [0.305, 4.016, 17.699], [6.774, 9.537, 17.155], [0.388, 1.184, 18.723], [1.486, 7.954, 14.666], [3.036, 4.668, 19.052], [9.805, 0.477, 11.065], [3.322, 8.602, 14.28], [2.253, -0.079, 14.075], [4.11, 6.731, 14.702], [1.596, 3.627, 20.155], [8.647, 3.19, 18.943], [5.056, 6.368, 16.516], [0.112, 4.811, 15.97], [3.09, 9.711, 17.949], [9.474, 0.628, 16.055], [9.501, 3.367, 15.656], [10.134, 0.457, 21.11], [3.112, 8.395, 21.134], [8.419, 8.864, 15.206], [0.112, 9.589, 15.266], [6.594, 0.558, 21.073], [6.816, 3.112, 20.703], [6.94, 0.027, 15.455], [7.461, 1.842, 16.943], [7.262, 0.955, 13.987], [3.052, 3.095, 18.104], [1.928, 1.097, 12.259], [3.21, 2.768, 12.138], [5.539, 1.832, 11.535]]}, "run_times": ["melt and quench of 2 cells with the learned potential PET-MAD, 64 runs (174 atoms): 2,227 to 6,177 s each on 4 vCPUs (AMD EPYC, Intel Xeon).", "r²SCAN relaxation, 127 runs (174 atoms): 573 to 6,241 s each on 16 vCPUs (AMD EPYC, Intel Xeon).", "HSE06 single point, 4 runs (174 atoms): 844 to 1,177 s each on 16 vCPUs (AMD EPYC)."]}